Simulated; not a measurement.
{"formula": "AcTeF", "space_group": "P-6m2", "property": "Bader charges", "method": {"name": "r²SCAN+rVV10, with Bader's analysis of the density", "program": "our DFT code", "known_error": "In our tests on over 100 crystals, our DFT code's and VASP's mean charges of an element differed by 0.01 e in the median, and by about 0.3 e at most, in perchlorates, where our DFT code's match a calculation with all the electrons."}, "notes": ["A Bader charge is not an oxidation state: in a salt it's usually smaller, and in an alloy it also counts how the atoms share the space.", "Our own script averages the atoms' charges, and gives any maximum of the density on a bond between two like atoms of a non-metal or metalloid to those atoms.", "The values leave out spin–orbit coupling.", "The remaining notes are on the crystal's structure and ground state.", "The gap in r²SCAN+rVV10 is typically 20 to 30% too narrow, by our tests.", "With spin–orbit coupling a gap in r²SCAN+rVV10 is usually too narrow, so it needn't be nearer the real one than the gap without."], "values": {"mean_charges_e": {"Ac": 2.13, "Te": -1.26, "F": -0.87}, "mean_basin_volumes_Å3": {"Ac": 23.6, "Te": 42.0, "F": 13.3}}, "structure": {"cell": {"a": 4.429, "c": 4.65}, "sites": [["Ac", "1a", 0, 0, 0], ["Te", "1d", "1/3", "2/3", 0.5], ["F", "1e", "2/3", "1/3", 0]], "relaxed_in": "r²SCAN+rVV10", "starting_structure": "a calculated one from the Alexandria database"}, "ground_state": {"method": "r²SCAN+rVV10", "program": "our DFT code", "energy_above_hull_meV_per_atom": 0, "magnetic_order": "none"}, "run_times": {"this_property": ["Our DFT code, r²SCAN+rVV10 single point with Bader charges (3 atoms, 648 k-points): 13 s on 4 vCPUs (Intel Xeon)."]}}